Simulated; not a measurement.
{"step": "SiIOH* → SiOH* + I*", "face": "tetragonal WSi₂(112)", "about": "Part of a network of reactions for the thermal atomic layer deposition of WSi2 on itself. The slab was cut from the crystal at rev-vdW-DF2's lattice (a = 3.226, c = 7.858 Å), and is 8.4 Å thick, with its lowest 57% of atoms held and Si outermost. In rev-vdW-DF2 it had the lowest surface energy of 19 endings of 9 low-index faces that aren't polar, each in its smallest cell, at chemical potentials midway between those of the film's equilibria with its two neighbouring solids. In rev-vdW-DF2's tests of this slab with Cl, CO and an adatom, a finer k-mesh than the energies' moved an energy of adsorption by up to 0.005 eV (0.3%), a wider cell (where the site was the same) by 0.04 eV (2.4%), and more held layers by 0.09 eV (5.5%), where the percentages are of those energies' mean size. Its outer atoms shift off their symmetric places, in patterns that lie within 0.02 eV a cell of one another. The film is taken to be this form of the crystal, though it may grow in another, or be amorphous.", "method": "Plane-wave PAW DFT in our DFT code. rev-vdW-DF2 made the structures and vibrations, from starts that learned potentials proposed, and r²SCAN+rVV10, optB88-vdW and RPBE are single points on those structures. optB88-vdW is close kin to rev-vdW-DF2, so their agreement shows little, and RPBE has no dispersion, so it binds large fragments too weakly. A star marks what is adsorbed. Each fragment is alone in its cell on a clean face, where a film that grows is crowded and rough. Energies are electronic, with no zero-point energy unless they say so. The slab is W24Si60, with its lowest 48 atoms held, in a cell of 1.24 nm² by 25 Å, with a dipole correction. Its k-mesh is 2×2 shifted for structures and 3×3 for energies, which are extrapolated from a Gaussian smearing of 0.2 eV. Each energy had a search for lower electronic states. rev-vdW-DF2's also tested for a magnet, and the other methods have spin only where it found one. Wavenumbers are with the slab held still, so by the reduced mass the stretch of a bond to one of its atoms is too low, by up to about half where that atom is much the lighter. Reactants and products are each at their lowest found, and apart, from runs that aren't among those timed here. Atoms count as bonded within 1.22 times the sum of their covalent radii plus 0.1 Å, and hollows of different stacking aren't told apart.", "search": "The learned potential PET-MAD began 18 scans and 40 guesses with the bonds half made, and refined the lowest, which it also tried at 24 other places. Another learned potential climbed from 32 copies of the lowest tops. DFT tried 3 of the lowest paths, and a lower one may exist. Moves between sites and conformers are taken to be faster than the step. One calculator jumped between all these structures, which is the likely cause of any warning on its trajectory's energy.", "known_errors": ["Against 15 barriers of small molecules on Ru, Rh, Ir and NiAl, derived from measurements (three are those of functionals that match molecular beams, one of them RPBE), the mean absolute error was 0.41 eV (46% of the mean size) in rev-vdW-DF2, 0.50 (55%) in r²SCAN+rVV10, 0.35 (39%) in optB88-vdW and 0.16 (18%) in RPBE. On average rev-vdW-DF2 put the 7 from the gas 0.56 eV (77%) too low, the 5 splittings on the surface 0.29 eV (31%) too low and the 3 recombinations 0.28 eV (22%) too high. In rev-vdW-DF2, 29 differences between them of over 0.2 eV (0.87 on average) were 58% off, and 86% had the right sign. So rev-vdW-DF2 missed our pass mark (0.2 eV and 25%, with differences under 50% off and 85% right in sign). RPBE met it. Trends between faces are barely tested. No measured case had a halogen, a precursor or a large ligand, or was on Mo or a silicide.", "A random 162 steps were searched again on PET-MAD alone, about three times as hard and from another seed. In rev-vdW-DF2 its top was over 0.1 eV lower (about 14% of a typical barrier) in 24, and that much higher in 11. Only 10 of the lower ones were converged saddles that lead to the products, and those were at most 0.5 eV lower.", "As a test of the program alone, VASP made r²SCAN+rVV10 single points on the same structures for 1099 steps of smaller fragments without spin. Its barriers differed from our DFT code's by a mean 0.004 eV (0.6% of their mean size), and by at most 0.03."], "outcome": "The top is a saddle that was converged on DFT's forces, with a negative curvature along its mode. DFT relaxations from its two sides gave the structures before and after it. Those could stop at 0.05 eV/Å, so either may be a shelf and no true minimum.", "top_above_the_reactants_eV": {"rev-vdW-DF2": 0.09, "r²SCAN+rVV10": 0.13, "optB88-vdW": 0.12, "RPBE": 0.12, "range": "0.04 eV, 35% of their mean size (0.04 eV without RPBE)"}, "reaction_energy_eV": {"rev-vdW-DF2": -0.2, "r²SCAN+rVV10": -0.29, "optB88-vdW": -0.11, "RPBE": -0.28, "range": "0.18 eV, 82% of their mean size (0.18 eV without RPBE)", "signs": "agree"}, "rates": {"about": "By transition-state theory, at kT/h over the highest in free energy of the top and the two sides, with no tunnelling, diffusion or count of equivalent paths. Where two fragments meet, a constant is per site, and is to be multiplied by both coverages. The adsorbate's atoms vibrate harmonically on a rigid slab, with imaginary modes and those under 50 cm⁻¹ raised to that, which understates the entropy of what is loosely bound.", "°C": [200, 300, 400], "forward": {"rev-vdW-DF2_zero_point_change_to_the_top_eV": -0.02, "rev-vdW-DF2_prefactor_over_the_top_at_300_°C_per_s": "2.5e+12", "log10_rate_constant_per_s": {"rev-vdW-DF2": [11.6, 11.7, 11.8], "r²SCAN+rVV10": [11.2, 11.4, 11.6], "optB88-vdW": [11.3, 11.5, 11.7], "RPBE": [11.2, 11.5, 11.6], "range": [0.4, 0.3, 0.2], "range_without_RPBE": [0.4, 0.3, 0.2]}}, "backward": {"rev-vdW-DF2_zero_point_change_to_the_top_eV": 0.01, "rev-vdW-DF2_prefactor_over_the_top_at_300_°C_per_s": "1.4e+12", "log10_rate_constant_per_s": {"rev-vdW-DF2": [8.9, 9.5, 9.9], "r²SCAN+rVV10": [7.7, 8.5, 9.0], "optB88-vdW": [9.7, 10.1, 10.4], "RPBE": [7.7, 8.5, 9.0], "range": [2.0, 1.6, 1.4], "range_without_RPBE": [2.0, 1.6, 1.4]}}}, "in_rev-vdW-DF2": {"apart": {"SiIOH*": "Si to 1 Si and 1 W", "I*": "I to 1 Si", "SiOH*": "Si to 4 Si and 1 W"}, "along_the_path": {"before": {"eV_against_the_top_on_the_structures_mesh": -0.07, "parting_Si3–I4_Å": 2.55, "bonded": "Si to 1 Si and 1 W"}, "top": {"eV_against_the_top_on_the_structures_mesh": 0.0, "parting_Si3–I4_Å": 2.69, "bonded": "Si to 2 Si and 1 W; I to 1 Si"}, "after": {"eV_against_the_top_on_the_structures_mesh": -0.5, "parting_Si3–I4_Å": 4.01, "bonded": "Si to 2 Si and 1 W; I to 1 Si"}}, "at_the_top": {"bonds_to_the_slab_Å": {"Si3–Si(s)": [2.37, 2.78], "Si3–W(s)": [2.5], "I4–Si(s)": [2.99]}, "own_bonds_Å": {"O1–H2": 0.97, "O1–Si3": 1.67, "Si3–I4": 2.69}, "bader_charge_e": -0.19, "bader_charges_e": {"O1": -1.39, "H2": 0.57, "Si3": 1.03, "I4": -0.41}, "work_function_eV": {"clean": 4.63, "with_it": 4.4}, "d_band_centre_of_the_bonded_atoms_when_clean_eV": -0.31, "largest_move_of_a_slab_atom_Å": 0.44, "wavenumbers_cm-1": "16i 41 74 106 170 181 236 279 295 769 855 3696", "structure_Å": "O1 0.00 0.00 2.22; H2 0.07 -0.15 3.17; Si3 1.08 -0.83 1.25; I4 1.04 -3.14 2.63; W(s) 0.90 -1.34 -1.18; Si(s) 0.08 1.04 -0.55; Si(s) 3.05 0.05 0.26; Si(s) -0.30 -3.22 -0.04"}}, "notes_on_the_results": {"doubts": ["The minimum just after the top lies 0.26 eV below the products apart, so the way back from there is that much higher."]}, "run_times": ["a search for a fragment's poses with the learned potential PET-MAD (88 atoms): 459 s on 16 vCPUs (Intel Xeon).", "a search for a step's saddles with the learned potential PET-MAD (88 atoms): 676 s on 16 vCPUs (AMD EPYC).", "rev-vdW-DF2 search for a saddle and its ends in our DFT code, with the learned potential PET-MAD choosing the steps, 2 runs (88 atoms): 471 to 517 s each on 16 vCPUs (AMD EPYC, Intel Xeon).", "rev-vdW-DF2 relaxation of a slab in our DFT code (84 atoms): 26 s on 16 vCPUs (AMD EPYC).", "rev-vdW-DF2 single point on a slab in our DFT code, with a search for lower electronic states, 3 runs (84 to 88 atoms): 16 to 245 s each on 16 vCPUs (AMD EPYC).", "r²SCAN+rVV10 single point on a slab in our DFT code, with a search for lower electronic states, 2 runs (84 to 88 atoms): 82 to 159 s each on 16 vCPUs (AMD EPYC, Intel Xeon).", "optB88-vdW single point on a slab in our DFT code, with a search for lower electronic states, 2 runs (84 to 88 atoms): 29 to 43 s each on 16 vCPUs (AMD EPYC).", "RPBE single point on a slab in our DFT code, with a search for lower electronic states, 2 runs (84 to 88 atoms): 19 to 86 s each on 16 vCPUs (AMD EPYC, Intel Xeon).", "searches for saddles and their ends with a learned potential, and not DFT (88 atoms): 13 s on one shared H100.", "rev-vdW-DF2 force constants of an adsorbate by finite differences in our DFT code (88 atoms): 526 s on 16 vCPUs (AMD EPYC)."]}